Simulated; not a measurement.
{"formula": "BaLaAgTe3", "space_group": "Cmcm", "property": "electronic permittivity and Born charges", "method": {"name": "HSE06 perturbation theory, with the ions held, on the structure from r²SCAN+rVV10", "program": "dft", "known_error": "In our tests of HSE06 on 19 crystals without moments, the electronic permittivity was typically 2% from the measured one, and at worst 35% too low."}, "notes": ["The structure's stability wasn't tested in HSE06.", "The values leave out spin–orbit coupling.", "The remaining notes are on the crystal's structure and ground state.", "r²SCAN+rVV10 puts Cu's and Ag's filled d levels too high, so such a compound's gap is typically 0.6 to 1.1 eV too narrow, and can close.", "With spin–orbit coupling a gap in r²SCAN+rVV10 is usually too narrow, so it needn't be nearer the real one than the gap without."], "caution": "Some of these results are doubtful; see the notes after them.", "structure": {"cell": {"a": 4.611, "b": 15.068, "c": 11.797}, "sites": [["Ag", "4c", 0, 0.4708, 0.25], ["Ba", "4c", 0, 0.7529, 0.25], ["La", "4a", 0, 0, 0], ["Te", "4c", 0, 0.0815, 0.25], ["Te", "8f", 0, 0.357, 0.0612]], "relaxed_in": "r²SCAN+rVV10", "starting_structure": "a calculated one from the Alexandria database"}, "values": {"electronic_permittivity": null, "refractive_index": null, "principal_refractive_indices": null, "birefringence": null, "reflectance_below_the_gap": null, "electronic_polarisability_Å3_per_formula_unit": null, "electronic_permittivity_tensor": null, "born_charges_e": null}, "ground_state": {"method": "r²SCAN+rVV10", "program": "dft", "energy_above_hull_meV_per_atom": 0, "magnetic_order": "none"}, "notes_on_the_results": {"notes": ["The numbers that follow are only as calculated, and are too unsure to count as results. The response to a field didn't converge with the k-points of our usual mesh, and a run on a finer one gave no result.", "Electronic permittivity ε∞, with the ions held: 7.14 along a, 6.55 along b and 7.07 along c, with a mean of 6.92. Well below the gap and above the vibrations, the mean gives a refractive index of 2.630, and the birefringence is 0.112.", "Born charges in e, as means over directions: Ag +0.65, Ba +2.97 (principal values +2.71, +2.79 and +3.41), La +3.87 (principal values +2.67, +4.45 and +4.50), Te1 −2.51 (principal values −3.20, −2.17 and −2.15), Te2 −2.49 (principal values −2.91, −2.65 and −1.91).", "Where the gap without exact exchange is narrow or closed, as it is here, HSE06's electronic permittivity can be far off."]}, "run_times": {"this_property": ["HSE06 single point (12 atoms, 12 k-points): 75 s on 16 vCPUs (Intel Xeon).", "HSE06 DFPT permittivity and Born charges with their ground state (12 atoms, 12 k-points): 12 min on 16 vCPUs (AMD EPYC).", "r²SCAN DFPT permittivity and Born charges with their ground state (12 atoms, 12 k-points): 5.4 min on 4 vCPUs (AMD EPYC).", "r²SCAN DFPT permittivity and Born charges with their ground state (12 atoms, 48 k-points, 320-point k-mesh for the field's response in a reduced basis): 8.6 min on 16 vCPUs (Intel Xeon).", "HSE06 DFPT permittivity and Born charges with their ground state, unfinished (12 atoms, 48 k-points): 5.0 h on 16 vCPUs (AMD EPYC).", "Together these used 86 vCPU-hours."]}}